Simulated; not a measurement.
{"formula": "LaCu2In", "space_group": "Pmma", "property": "relaxed structure and formation energy", "method": {"name": "r²SCAN", "program": "dft", "known_error": "On alloys and other crystals with few anions or none in our tests, it missed measured formation enthalpies by 0.05 eV per atom and volumes by 1.5% on average. Its competing phases and elements may have used any of our builds. Put on one zero, their energies agreed within 0.13 meV per atom in nine of ten, but about one magnetic run in fifty ended in another state."}, "notes": ["A learned potential took the relaxation's first steps, and DFT finished it. No distortion of lower symmetry was looked for, except any that an order of spins or orbitals brings, so the crystal may be unstable against one.", "The hull is built from a list of measured and predicted phases of these elements, in the same method. Most of those were relaxed by a learned potential and then loosely by DFT, which in a few left the potential's cell as it was.", "In our tests the cohesive energies of 22 transition metals missed by 0.4 eV per atom on average, and a compound carries its elements' errors in proportion.", "The states at the Fermi level are averaged over about 0.1 eV.", "A label such as Cu1 counts that element's sites, in the structure's order.", "The formation energy is relative to double hcp La, fcc Cu and tetragonal In."], "caution": "Some of these results are doubtful; see the notes after them.", "structure": {"cell": {"a": 5.265, "b": 4.273, "c": 7.354}, "sites": [["La", "2e", 0.25, 0, 0.2998], ["Cu", "2b", 0, 0.5, 0], ["Cu", "2e", 0.25, 0, 0.9078], ["In", "2f", 0.25, 0.5, 0.6743]], "relaxed_in": "r²SCAN", "before_relaxation": {"source": "a calculated one from the Alexandria database", "space_group": "Pmma", "cell": {"a": 5.345, "b": 4.24, "c": 7.434}, "sites": [["La", "2e", 0.25, 0, 0.2974], ["Cu", "2b", 0, 0.5, 0], ["Cu", "2e", 0.25, 0, 0.906], ["In", "2f", 0.25, 0.5, 0.6664]]}}, "values": {"formation_energy_eV_per_atom": -0.326, "energy_above_hull_meV_per_atom": 35, "cohesive_energy_eV_per_atom": 3.86, "band_gap_eV": 0.0, "states_at_fermi_level_per_eV_per_atom": 0.73, "unenhanced_sommerfeld_coefficient_mJ_per_K2_per_mol_of_atoms": 1.73, "density_g_per_cm3": 7.64, "volume_Å3_per_atom": 20.68, "magnetic_order": "ferromagnetic", "kind_of_order_is_decided_in_this_method": false, "net_moment_μB_per_formula_unit": 0.15, "dimensions_of_bonding": 3, "is_polar": false, "nearest_neighbours_Å": {"Cu–Cu": 2.6, "Cu–In": 2.73, "La–Cu": 2.88}, "neighbours": {"La": "7 Cu (1 at 2.88, 2 at 3.04 and 4 at 3.34 Å), 6 In (4 at 3.40 and 2 at 3.49 Å) and 2 La at 3.95 Å", "Cu1": "6 Cu (4 at 2.60 and 2 at 2.63 Å), 2 In at 2.73 Å and 4 La at 3.34 Å [icosahedron]", "Cu2": "6 Cu (4 at 2.60 and 2 at 2.96 Å), 2 In at 2.74 Å and 3 La (1 at 2.88 and 2 at 3.04 Å)", "In": "4 Cu (2 at 2.73 and 2 at 2.74 Å) and 6 La (4 at 3.40 and 2 at 3.49 Å)"}, "shortest_distances_of_other_pairs_Å": {"In–In": 3.67}, "lowest_mixture_of_other_formulas": [{"formula": "LaCu5In", "space_group": "Pnnm", "share_of_atoms": 0.7, "formation_energy_eV_per_atom": -0.233, "structure_is_from": "the Materials Project"}, {"formula": "LaIn", "space_group": "I4/mmm", "share_of_atoms": 0.3, "formation_energy_eV_per_atom": -0.66, "structure_is_from": "our own calculations"}], "energy_above_that_mixture_meV_per_atom": 35}, "measured": ["Measured on LaInCu2 (Fm-3m): volume 20.14 Å³/atom (diffraction).", "Measured on LaInCu2 (Fm-3m): volume 20.04 Å³/atom (diffraction)."], "notes_on_the_results": {"notes": ["Its moments are too faint for the states to be ranked, so the kind of order isn't decided.", "Learned potentials relaxed some other structures of this formula and put them higher, and DFT didn't calculate them, so one may still be lower. The nearest is in space group Fm-3m, and is estimated to lie about 40 meV per atom higher.", "The relaxed crystal is itself among the listed phases, one from Alexandria.", "DFT often gives a metal weak moments that the real one lacks, so this one's may not be real."]}, "run_times": {"relaxation_and_ground_state": ["The learned potential PET-MAD, first guess at the structure, which DFT may not use (8 atoms): 15 s on 4 vCPUs (AMD EPYC).", "r²SCAN single point, 5 runs (8 atoms): from 9 s (192 k-points, light settings) to 35 s (192 k-points, spin-polarised, light settings) on 4 vCPUs (Intel Xeon), summing to 1.9 min.", "r²SCAN single point, 5 runs (spin-polarised): from 11 s (16 atoms, 96 k-points, light settings) to 39 s (8 atoms, 540 k-points) on 16 vCPUs, summing to 1.7 min.", "r²SCAN relaxation (8 atoms, 224 k-points, spin-polarised, 6 steps): 25 s on 16 vCPUs (Intel Xeon).", "r²SCAN single point with band energies (8 atoms, 540 k-points, bands at 240 k-points, spin-polarised): 37 s on 16 vCPUs (Intel Xeon).", "Together these used 53 vCPU-minutes."]}}